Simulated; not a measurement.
{"formula": "Sr2CoGaO5", "space_group": "Cmc2_1", "property": "orbital make-up of the electronic states", "method": {"name": "r²SCAN+U (U = 2.3 eV on Co), with Löwdin's projections of the states", "program": "our DFT code", "known_error": "In our tests on eleven compounds of Cr to Ni, VASP's U, which acts on other orbitals than our DFT code's, gave the d states 1 to 9 points more of the valence edge, in one made the lowest empty state another band's, and moved the d states' centre up by up to 0.4 eV and the anion's p down by up to 0.6 in the five where those were compared, while another choice of orbitals often changes a share by 10 to 60% of itself."}, "notes": ["Our DFT code projects the states on free atoms' orbitals, made orthogonal by Löwdin's method, and our own script averages over energy, so counts and shares are approximate.", "A shell's centre is the mean energy of the middle 80% of its filled states, over all its element's atoms, and its marks are the means around their 10% and 90% points. Its count includes its share of the bonds, so a formally empty shell has one too.", "What a shell has below the lowest energy that is counted, as in the 2s bands of N, O and F, is left out, so its count can be short.", "Energies are from the valence-band top, and states are counted down to −12 eV, or −17 for Ga 4s. A shell may have gaps between its marks, so its centre is a mean and needn't be a level. Weight in a distant band can pull a mark far out, and the centre too.", "The U lowers the filled states of the shell that it acts on and raises the empty ones, so these figures depend on its size.", "The shares of the highest filled and the lowest empty state are means over any states that are degenerate with them. Those within 0.3 eV can differ, since a flatter band nearby can outweigh that state.", "The rest of the states lies in shells that aren't named, such as most elements' outer s, or in no orbital, as between the atoms. Most metals' empty p shells aren't projected on, so their neighbours' counts and shares take in part of that weight.", "The empty d shell of Sr is projected on for the shares, and not for the counts.", "The d shell of Sr is wide enough to take in part of the neighbours' states, so its weight in the filled states can be too high.", "The remaining notes are on the crystal's structure and ground state.", "In our tests on oxides, the gap in r²SCAN with a U missed measured ones by 0.5 eV on average, and was about as often too wide as too narrow.", "r²SCAN+U can choose the wrong magnetic order, or give one to a crystal that really has none."], "caution": "The crystal's structure or ground state is in some doubt; see the notes after the results.", "values": {"filled_shells": {"Co 3d": {"electrons_per_atom": 6.9, "centre_eV": -4.27, "lower_mark_eV": -6.2, "upper_mark_eV": -1.0}, "Ga 4s": {"electrons_per_atom": 0.5, "centre_eV": -5.54, "lower_mark_eV": -7.1, "upper_mark_eV": -4.3}, "Ga 4p": {"electrons_per_atom": 0.8, "centre_eV": -3.48, "lower_mark_eV": -5.0, "upper_mark_eV": -1.9}, "O 2p": {"electrons_per_atom": 5.1, "centre_eV": -2.06, "lower_mark_eV": -4.5, "upper_mark_eV": -0.6}}, "shares_within_0.3_eV_of_the_valence_band_top_percent": {"O 2p": 82, "Co 3d": 13, "Sr 4d": 3, "the rest": 3}, "shares_within_0.3_eV_of_the_conduction_band_bottom_percent": {"Co 3d": 78, "O 2p": 19, "Sr 4d": 1, "the rest": 1}, "shares_of_the_highest_filled_state_percent": {"O 2p": 80, "Co 3d": 17, "Sr 4d": 2, "the rest": 1}, "shares_of_the_lowest_empty_state_percent": {"Co 3d": 79, "O 2p": 18, "Sr 4d": 2, "the rest": 2}}, "structure": {"cell": {"a": 3.242, "b": 14.192, "c": 10.171}, "sites": [["Sr", "4a", 0, 0.1127, 0], ["Sr", "4a", 0, 0.1339, 0.3873], ["Co", "4a", 0, 0.2238, 0.6678], ["Ga", "4a", 0, 0.4414, 0.2322], ["O", "4a", 0, 0.0504, 0.6422], ["O", "4a", 0, 0.2875, 0.0441], ["O", "4a", 0, 0.3153, 0.298], ["O", "4a", 0, 0.349, 0.6859], ["O", "4a", 0, 0.5001, 0.3916]], "relaxed_in": "r²SCAN+U (U = 2.3 eV on Co)", "starting_structure": "a calculated one from the Alexandria database"}, "ground_state": {"method": "r²SCAN+U", "program": "our DFT code", "energy_above_hull_meV_per_atom": 70, "magnetic_order": "antiferromagnetic"}, "notes_on_the_results": {"notes": ["The remaining notes are on the crystal's structure and ground state.", "The electrons with a U may settle in several states, and this is the lowest that a search found in this cell."]}, "run_times": {"this_property": ["Our DFT code, r²SCAN+U single point with density of states, 2 runs (36 atoms, 72 k-points, 408-point k-mesh for the density of states, spin-polarised): 11 min each on 16 vCPUs (AMD EPYC).", "Of these, the runs added for the analysis of the shells (methods run: r²SCAN+U) used 2.9 vCPU-hours.", "Of these, the runs added for the analysis of the band edges (methods run: r²SCAN+U) used 3.0 vCPU-hours.", "A calculation may also rest on runs that weren't added for it."]}}